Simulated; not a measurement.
{"formula": "Ti2Fe2IrPtAl2", "space_group": "P-4m2", "property": "magnetic ground state among collinear orders", "method": {"name": "r²SCAN", "program": "dft", "known_error": "On metals of V to Ni other than oxides and halides in our tests, it told rightly whether a magnet has a net moment or is an antiferromagnet in 82 of 96, made strong magnets' net moments 14% too large on average, and gave moments to 13 of 22 that have no magnetic order. Its competing phases and elements may have used any of our builds. Put on one zero, their energies agreed within 0.13 meV per atom in nine of ten, but about one magnetic run in fifty ended in another state."}, "notes": ["The moments are spins alone, and a site's is that within a sphere whose radius is about 0.4 of its atom's shortest bond.", "A label such as Fe1 counts that element's sites, in the structure's order.", "The values with spin–orbit coupling rest on a further run, with no atom moved and the spins started along c. All the others leave it out.", "r²SCAN puts the magnetic metals Cr, Fe and Co too low in energy beside many of their compounds, so one that has been made can seem unstable, most of all where that element is among its competing phases.", "Plain r²SCAN's moments in the antiferromagnetic metals that we tested were about right where the measured ones are large, but 1 to 2 μB too high where those are about 2 μB or less. Plain r²SCAN also gives moments, small or large, to many metals that have no magnetic order."], "caution": "Some of these results are doubtful; see the notes after them.", "values": {"magnetic_order": "antiferromagnetic", "kind_of_order_is_decided_in_this_method": true, "net_moment_μB_per_formula_unit": 0.0, "site_moments_μB": {"Ti": [0.1, -0.1, 0.0], "Fe1": [1.25, -1.25], "Fe2": [1.69, -1.69], "Ir": [0.07, -0.07], "Pt": [0.05, -0.05]}, "with_spin_orbit": {"sizes_of_spin_moments_μB": {"Fe": {"from": 1.28, "to": 1.68}}}, "without_it_on_the_same_k_points": {"sizes_of_spin_moments_μB": {"Fe": {"from": 1.28, "to": 1.67}}}, "list_of_orders": [{"order": "the ground state's order (spins opposed in half of the Fe1–Fe1 pairs at 4.23 Å, all of the Fe2–Fe2 pairs at 4.23 Å, half of the Fe1–Fe2 pairs at 4.24 Å, all of the Fe1–Fe1 pairs at 5.98 Å and none at 6.02 Å)", "energy_meV_per_magnetic_atom": -58}, {"order": "spins opposed in all of the Fe1–Fe1 pairs at 4.23 Å, all of the Fe2–Fe2 pairs at 4.23 Å, half of the Fe1–Fe2 pairs at 4.24 Å, none of the Fe1–Fe1 pairs at 5.98 Å and none at 6.02 Å", "energy_meV_per_magnetic_atom": -43}, {"order": "spins opposed in none of the Fe1–Fe1 pairs at 4.23 Å, none of the Fe2–Fe2 pairs at 4.23 Å, all of the Fe1–Fe2 pairs at 4.24 Å, none of the Fe1–Fe1 pairs at 5.98 Å and none at 6.02 Å", "energy_meV_per_magnetic_atom": -40}, {"order": "parallel spins (0.8 to 1.2 μB on Fe)", "energy_meV_per_magnetic_atom": 0}]}, "structure": {"cell": {"a": 4.228, "c": 6.066}, "sites": [["Ti", "2g", 0, 0.5, 0.2462], ["Fe", "1a", 0, 0, 0], ["Fe", "1c", 0.5, 0.5, 0.5], ["Ir", "1b", 0.5, 0.5, 0], ["Pt", "1d", 0, 0, 0.5], ["Al", "2g", 0, 0.5, 0.7513]], "relaxed_in": "r²SCAN", "starting_structure": "a calculated one from the Open Quantum Materials Database"}, "ground_state": {"method": "r²SCAN", "program": "dft", "energy_above_hull_meV_per_atom": 1}, "notes_on_the_results": {"notes": ["By their coarse meshes of k-points, the list's energies can be several meV off.", "Spins are opposed in half of the Fe1–Fe1 pairs at 4.23 Å and in all of the Fe2–Fe2 pairs at 4.23 Å.", "This is the lowest state found from 18 collinear starts. The list's distances and energies, per Fe, are from rougher runs with fewer k-points, on the structure relaxed from parallel spins. With the two compared states relaxed and with the full k-points, this state lies 61 meV per Fe below parallel spins. The list leaves out further states, from −14.3 up.", "In its magnetic order, a distortion shifts atoms by up to 0.01 Å, which is averaged out in the structure that is given."]}}